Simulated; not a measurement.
{"formula": "Rb2KVF6", "space_group": "C2/m", "property": "refractive index and optical absorption", "method": {"name": "r²SCAN+U by independent particles, moved to HSE06's gap, without excitons, local fields, phonons or spin–orbit coupling", "program": "dft", "known_error": "We have no test on magnets, and in our tests on 54 other crystals with direct gaps over 1.2 eV, it missed the refractive index measured below the gap by 3% on average."}, "notes": ["In a magnet one shift for all transitions is crude, and those within an ion's own shell, which colour many such crystals, are missing.", "The onsets share the error of HSE06's gap. In our tests on 44 magnetic insulators of 3d metals, HSE06 missed the measured gap, mostly an edge of absorption, by 0.7 eV on average, and was usually too wide.", "Coordinates of k are in the reciprocal axes of the conventional cell.", "The remaining notes are on the crystal's structure and ground state.", "In our tests on five chlorides and bromides, the gap in r²SCAN with a U was up to 1.5 eV too narrow. We have tested no fluoride, whose gap may be several eV too narrow.", "r²SCAN+U can choose the wrong magnetic order, or give one to a crystal that really has none.", "With a U, an order of the d orbitals can distort a crystal far more than it really does."], "caution": "The crystal's structure or ground state is in some doubt; see the notes after the results.", "structure": {"cell": {"a": 10.818, "b": 6.192, "c": 6.372, "beta": 125.36}, "sites": [["Rb", "4i", 0.2466, 0, 0.7453], ["K", "2a", 0, 0, 0], ["V", "2d", 0, 0.5, 0.5], ["F", "4i", 0.2843, 0, 0.2267], ["F", "8j", 0.0316, 0.2786, 0.3181]], "relaxed_in": "r²SCAN+U (U = 1 eV on V)", "starting_structure": "a measured one from the Crystallography Open Database"}, "values": {"refractive_index_at_long_wavelengths": 1.45, "electronic_permittivity": 2.1, "refractive_index_at_589_nm": 1.46, "birefringence_at_long_wavelengths": 0.004, "birefringence_at_589_nm": 0.004, "abbe_number": 86, "onset_of_direct_absorption_at_1_per_μm_eV": 7.57, "onset_above_band_gap_eV": 3.89, "onset_of_direct_absorption_at_10_per_μm_eV": 7.67, "direct_absorption_at_589_nm_per_μm": 0, "efficiency_of_an_ideal_solar_cell_0.5_μm_thick_by_direct_absorption_percent": 0.1}, "ground_state": {"method": "r²SCAN+U", "program": "dft", "energy_above_hull_meV_per_atom": 0, "magnetic_order": "ferromagnetic", "kind_of_order_is_decided_in_this_method": false}, "notes_on_the_results": {"notes": ["Every transition is moved up by 1.82 eV, which makes the least direct gap 3.72 eV, as in HSE06. The band gap in HSE06 is 3.68 eV, and without phonons nothing is absorbed between the two.", "The transition across r²SCAN+U's least direct gap, at the zone-boundary point k = (0.5, 0.5, −0.5), is forbidden or nearly so: its Kane energy 2|p|²/m is under 0.01 eV. No transition at that point up to 3.0 eV higher has a mean Kane energy of 1 eV.", "Direct absorption that is under 1 per μm, but can still matter in a thick piece, begins at the least direct gap of 3.72 eV.", "Some polarisation reaches 1 per μm at 7.44 eV, and at 7.60 eV all of them do, a spread of 0.16 eV. The first polarisation lies at 58° from c and the last nearly perpendicular to the ab plane, 17° apart. In between, the strongest absorption falls back to 0.54 per μm, at 7.54 eV.", "Up to 11 eV, the mean ε₂, smoothed, has peaks of 0.86 at 7.8 eV, 0.77 at 9.1 eV and 2.2 at 10.2 eV.", "The remaining notes are on the crystal's structure and ground state.", "The crystal's relaxation began in space group Fm-3m with 10 atoms in the primitive cell, and didn't keep that symmetry.", "The magnetic order is undecided, since the lowest states are too close to rank with confidence."]}, "run_times": {"this_property": ["HSE06 single point with band energies (10 atoms, 48 k-points, bands at 4 k-points, spin-polarised): 46 s on 16 vCPUs (AMD EPYC).", "r²SCAN+U single point with independent-particle optics, 2 runs (10 atoms, 6×6×6 k-mesh, spin-polarised): 25 s (1 k-point for the optics, 21 empty bands) and 2.8 min (41 empty bands) on 16 vCPUs (AMD EPYC).", "Together these used 63 vCPU-minutes."]}}